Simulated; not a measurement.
{"formula": "Ta3ReRu", "space_group": "P4/mmm", "property": "optical response and colour of a metal", "method": {"name": "r²SCAN", "program": "dft", "known_error": "In our tests on 21 metals, its reflectance near 633 nm missed the measured one by 4 percentage points in the median, but by 19 to 28 in copper, TiN and AuAl₂, and in an earlier test by 38 in VN."}, "notes": ["The spectrum is that of independent particles, without local fields or spin–orbit coupling. The free electrons' damping isn't calculated, but taken as 0.1 eV. The transitions between bands are smeared by 0.1 eV, and their lifetimes, which would smooth peaks and dips, are left out.", "A reflectance is a flat surface's at normal incidence, and the colour is that of its mirror reflection in daylight. They and ε are means over polarisations. The film is free-standing and has that mean ε, and the sunlight is AM1.5G. The sphere is far smaller than the wavelength, and a value for a range is a mean over photon energy.", "These are the figures of the magnetic order that is given, and can change much with that order. The plasma energy and colour can be far off if the moments are false.", "The lowest plasmon is taken as the first energy at which ε₁ rises through zero with an ε₂ under 2, or under 5 if that zero is sharp. The strongest peak of energy loss can lie far higher. Over 8 eV ε₁ often grazes zero, so the plasmon can be many eV wide, and another zero could have counted. Its energy hasn't been tested against measurement.", "The remaining notes are on the crystal's structure and ground state.", "The magnetic orders were compared without spin–orbit coupling, which is strong on Ru, and can change which is lowest."], "caution": "The crystal's structure or ground state is in some doubt; see the notes after the results.", "values": {"unscreened_plasma_energy_of_free_electrons_eV": 4.2, "least_unscreened_plasma_energy_over_polarisations_eV": 2.44, "polarisation_of_plasmon_and_onset": "across c", "lowest_plasmon_eV": 16.16, "interband_onset_eV": null, "reflectance_percent": {"450 nm": 55, "550 nm": 55, "633 nm": 58, "650 nm": 58}, "permittivity_at_633_nm": {"ε1": 5.4, "ε2": 31}, "interband_ε2": {"0.5 eV": 63, "0.75 eV": 47, "1 eV": 34, "1.25 eV": 34, "1.5 eV": 30, "2 eV": 30, "3 eV": 22, "5 eV": 15}, "colour_CIELAB": {"L*": 79, "a*": 3, "b*": 0, "C*": 3}, "sunlight_absorbed_by_an_opaque_piece_percent": 41, "daylight_through_a_10_nm_film_percent": 17, "width_of_hyperbolic_range_eV": 0.0, "absorption_of_a_small_sphere_in_water_um2_per_um3": {"400 to 700 nm": 9.4, "700 to 1350 nm": 4.0}, "mean_interband_ε2_from_800_to_2500_nm": 40}, "structure": {"cell": {"a": 3.191, "c": 16.071}, "sites": [["Ta", "1a", 0, 0, 0], ["Ta", "1d", 0.5, 0.5, 0.5], ["Ta", "2g", 0, 0, 0.196], ["Ta", "2g", 0, 0, 0.3925], ["Re", "2h", 0.5, 0.5, 0.292], ["Ru", "2h", 0.5, 0.5, 0.0963]], "relaxed_in": "r²SCAN", "starting_structure": "a calculated one, made by putting other elements into a structure from the Materials Project or the Crystallography Open Database and relaxing it with the learned potential PET-OMat"}, "ground_state": {"method": "r²SCAN", "program": "dft", "energy_above_hull_meV_per_atom": 56, "magnetic_order": "ferromagnetic", "kind_of_order_is_decided_in_this_method": false}, "notes_on_the_results": {"notes": ["The free electrons' plasma energy is 4.20 eV (4.8 across c and 2.4 along c). The plasmon is given for light polarised across c, where the crystal conducts best. That polarisation's ε₁ first rises through zero at 1.10 eV, but with an ε₂ of 29 that is too damped to count as a plasmon. The lowest zero that is sharp, or has little loss, is the plasmon at 16.16 eV.", "For light polarised across c, the ε₂ of the transitions between bands is already over 1 at 0.3 eV, the lowest energy that is looked at, so no onset is given. A clear window, in which it stays under 1 just above the plasmon, is looked for only where the plasmon lies under 5 eV.", "The absorption of a small sphere of it in water has no strong, clear peak between 0.5 and 5 eV, but rises to 35 μm² per μm³ by 5 eV. The sphere's plasmon needs ε₁ near −3.5 and a small ε₂.", "From 0.31 eV to 1.10 eV, ε₁ is negative for one polarisation and positive for another, and that is the widest of several such stretches. But to count as hyperbolic it has to be larger in size than ε₂ in both, and no such range is 0.05 eV wide. Within that stretch it comes nearest at 0.68 eV, where ε is −30 + 46i across c and 14 + 72i along c.", "The remaining notes are on the crystal's structure and ground state.", "The magnetic order is undecided, since the lowest states are too close to rank with confidence. DFT often gives a metal weak moments that the real one lacks, so this one's may not be real."]}, "run_times": {"this_property": ["r²SCAN single point with independent-particle optics (10 atoms, 512 k-points, 128-point k-mesh for the optics, 173 bands, k·p interpolation between the k-points, spin-polarised): 6.7 min on 4 vCPUs (Intel Xeon)."]}}